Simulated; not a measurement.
{"formula": "TlAgAu2F8", "space_group": "I-4", "property": "spin–orbit splittings at the band edges", "method": {"name": "r²SCAN with spin–orbit coupling", "program": "dft", "known_error": "In our tests on 11 semiconductors with no atom heavier than tellurium, r²SCAN's split-off energies were typically 5% under the measured ones (in Carrier and Wei, arXiv:cond-mat/0403409), while its gaps are usually too narrow, and its spin splittings have had only one test against measurement (Sakano et al., arXiv:1205.3005)."}, "notes": ["The bands, and so the gap, were made self-consistent with spin–orbit coupling, with no atom moved.", "Coordinates of k are in the reciprocal axes of the conventional cell.", "The remaining notes are on the crystal's structure and ground state.", "r²SCAN puts Cu's and Ag's filled d levels too high, so such a compound's gap is typically 1 to 2 eV too narrow, and can close."], "structure": {"cell": {"a": 6.061, "c": 10.113}, "sites": [["Tl", "2a", 0, 0, 0], ["Ag", "2c", 0, 0.5, 0.25], ["Au", "2b", 0, 0, 0.5], ["Au", "2d", 0, 0.5, 0.75], ["F", "8g", 0.0712, 0.3099, 0.492], ["F", "8g", 0.1695, 0.7755, 0.7542]], "relaxed_in": "r²SCAN", "starting_structure": "a calculated one from the Alexandria database"}, "values": {"r²SCAN_gap_without_the_coupling_eV": 1.76, "r²SCAN_gap_with_the_coupling_eV": 1.75, "valence_top_at": "near k = (0.52, 0.1, 0.04)", "conduction_bottom_at": "zone-boundary point k = (0.5, 0.5, 0.5)", "valence_spin_splitting_meV": 12, "conduction_spin_splitting_meV": 2}, "ground_state": {"method": "r²SCAN", "program": "dft", "energy_above_hull_meV_per_atom": 57, "magnetic_order": "none"}, "notes_on_the_results": {"notes": ["Without the coupling, neither edge is a threefold level that lies clear of the other bands, so no split-off energy is given.", "Spins at the valence edge: the band's two branches lie 12 meV apart. The edge is a valley away from the k-points at which time reversal makes them meet, so it has no linear coefficient. Of such points the band comes nearest to the edge at the zone-boundary point k = (0.5, 0, 0.5), 4.4 meV lower, near which its branches part by 2αk, with α of 0.07 eV Å roughly along [2 −1 0] and next to nothing across it.", "Spins at the conduction edge: the band's two branches lie 2.4 meV apart. The edge is a valley away from the k-points at which time reversal makes them meet, so it has no linear coefficient."]}, "run_times": {"this_property": ["r²SCAN+SOC single point with band energies (12 atoms, 4×4×4 k-mesh, with a search for the band edges over many further k-points): 17 s on 16 vCPUs (Intel Xeon)."]}}